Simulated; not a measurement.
{"formula": "BaTiO3", "space_group": "P4mm", "property": "vacancy", "of": {"defect": "O vacancy", "site": ["O", "1b", 0.5, 0.5, 0.0391], "charge": 0}, "method": {"name": "r²SCAN supercell, relaxed in a fixed cell", "program": "dft", "known_error": "In 25 pure metals the vacancy's energy was 0.3 eV from the measured one on average and up to 1.1 eV off, and O's in twelve oxides 0.8 eV and up to 1.9; no alloy or metallic compound was checked, and of magnetic compounds only two oxides, whose O vacancies were 0.3 and 0.9 eV too high."}, "notes": ["It is in a supercell of 80 atoms that repeats every 11.2 Å.", "In the compound the chemical potential of O is at most its element's, and wherever it is lower, the vacancy costs less by as much.", "This functional tends to spread electrons that may really be localised, with a distortion and a deep level, and no starting structure was made to localise one.", "Only the neutral defect was calculated, though in a crystal with a gap a charged one may cost less.", "An element's sites are numbered in the order in which the structure lists them.", "The remaining notes are on the crystal's structure and ground state.", "The gap in r²SCAN is typically 20 to 30% too narrow, by our tests."], "caution": "Some of these results are doubtful; see the notes after them.", "values": {"formation_energy_with_its_atom_put_in_its_element_eV": 5.17, "the_same_with_no_atom_moved_eV": 6.46, "element_as": "O₂ molecules", "change_of_net_moment_muB": 0.0}, "structure": {"cell": {"a": 3.972, "c": 4.113}, "sites": [["Ba", "1a", 0, 0, 0], ["Ti", "1b", 0.5, 0.5, 0.4819], ["O", "1b", 0.5, 0.5, 0.0391], ["O", "2c", 0.5, 0, 0.5221]], "relaxed_in": "r²SCAN", "starting_structure": "a measured one from the Crystallography Open Database"}, "ground_state": {"method": "r²SCAN", "program": "dft", "energy_above_hull_meV_per_atom": 0, "magnetic_order": "none"}, "notes_on_the_results": {"notes": ["Of the sites that DFT relaxed, the cheapest is O1.", "Relaxing moves the nearest atom, Ti, by 0.42 Å outwards. The only distance that shortens by 0.4 Å or more, to under 3.6 Å, is O–Ti, from 2.29 to 1.81 Å.", "The crystal's gap in r²SCAN is 2.23 eV, and the vacancy leaves 2.0 electrons in the conduction band or near it. Electrons or holes crowd the band of so small a cell, and an estimate of that, 0.40 eV, has been taken off the energy. Even so, the vacancy's energy can lie 0.5 eV from a lone one's.", "A learned potential (PET-OMat) gave DFT its first guesses, and found no other low minimum by pushing the atoms around this vacancy. From the undistorted crystal, DFT reached the same energy. Also relaxed: O2, 0.17 eV higher (its largest move is Ti's 0.25 Å and its highest filled level lies about 2.4 eV above the valence band)."]}, "run_times": {"this_property": ["The learned potential PET-OMat, relaxations of a supercell with a vacancy (79 atoms, 2 defect positions): 41 s on 16 vCPUs (Intel Xeon).", "r²SCAN relaxation in a fixed cell, 5 runs (2×2×2 k-mesh): from 85 s (80 atoms, 7 steps) to 11 min (79 atoms, spin-polarised, 6 steps) on 16 vCPUs, summing to 29 min.", "r²SCAN single point, 10 runs (79 atoms): from 24 s (16 k-points) to 2.2 min (2×2×2 k-mesh, spin-polarised) on 16 vCPUs, summing to 14 min.", "r²SCAN single point, 3 runs: from 3 s (5 atoms, 128 k-points) to 77 s (79 atoms, 2×2×2 k-mesh) on 4 vCPUs, summing to 83 s.", "Together these used 12 vCPU-hours.", "Its runs, timed or not, include those on the perfect crystal, but not any shared ones behind its element's energy."]}}